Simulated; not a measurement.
{"formula": "Li2SnBr6", "space_group": "R-3", "property": "Bader charges", "method": {"name": "r²SCAN+rVV10, with Bader's analysis of the density", "program": "our DFT code", "known_error": "In our tests on over 100 crystals, our DFT code's and VASP's mean charges of an element differed by 0.01 e in the median, and by about 0.3 e at most, in perchlorates, where our DFT code's match a calculation with all the electrons."}, "notes": ["A Bader charge is not an oxidation state: in a salt it's usually smaller, and in an alloy it also counts how the atoms share the space.", "Our own script averages the atoms' charges, and gives any maximum of the density on a bond between two like atoms of a non-metal or metalloid to those atoms.", "The values leave out spin–orbit coupling.", "The remaining notes are on the crystal's structure and ground state.", "The gap of a halide in r²SCAN+rVV10 is typically 25 to 35% too narrow, by our tests.", "With spin–orbit coupling a gap in r²SCAN+rVV10 is usually too narrow, so it needn't be nearer the real one than the gap without."], "structure": {"cell": {"a": 6.655, "c": 18.69}, "sites": [["Li", "6c", 0, 0, 0.3324], ["Sn", "3a", 0, 0, 0], ["Br", "18f", 0.0031, 0.3241, 0.0809]], "relaxed_in": "r²SCAN+rVV10", "starting_structure": "a calculated one, made by putting other elements into a structure from the Materials Project or the Crystallography Open Database and relaxing it with the learned potential PET-OMat"}, "values": {"mean_charges_e": {"Li": 0.91, "Sn": 1.79, "Br": -0.6}, "mean_basin_volumes_Å3": {"Li": 3.8, "Sn": 14.5, "Br": 36.1}}, "ground_state": {"method": "r²SCAN+rVV10", "program": "our DFT code", "energy_above_hull_meV_per_atom": 0, "magnetic_order": "none"}, "run_times": {"this_property": ["Our DFT code, r²SCAN+rVV10 single point with Bader charges (9 atoms, 196 k-points): 41 s on 4 vCPUs (Intel Xeon)."]}}